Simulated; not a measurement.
{"formula": "Ba6Au2As", "space_group": "Pnnm", "property": "relaxed structure and formation energy", "method": {"name": "r²SCAN", "program": "dft", "known_error": "On alloys and other crystals with few anions or none in our tests, it missed measured formation enthalpies by 0.05 eV per atom and volumes by 1.5% on average. Its competing phases and elements may have used any of our builds. Put on one zero, their energies agreed within 0.13 meV per atom in nine of ten, but about one magnetic run in fifty ended in another state."}, "notes": ["A learned potential took the relaxation's first steps, and DFT finished it. No distortion of lower symmetry was looked for, except any that an order of spins or orbitals brings, so the crystal may be unstable against one.", "The values with spin–orbit coupling rest on a further run, with no atom moved. All the others leave it out.", "The hull is built from a list of measured and predicted phases of these elements, in the same method. Most of those were relaxed by a learned potential and then loosely by DFT, which in a few left the potential's cell as it was.", "In our tests the cohesive energies of 22 transition metals missed by 0.4 eV per atom on average, and a compound carries its elements' errors in proportion.", "The states at the Fermi level are averaged over about 0.1 eV.", "A label such as Ba1 counts that element's sites, in the structure's order.", "The formation energy is relative to bcc Ba, fcc Au and black As (not its usual form).", "Our list of phases has no other structure of this formula, so none was compared."], "values": {"formation_energy_eV_per_atom": -0.698, "energy_above_hull_meV_per_atom": 55, "cohesive_energy_eV_per_atom": 3.14, "band_gap_eV": 0.0, "states_at_fermi_level_per_eV_per_atom": 0.82, "unenhanced_sommerfeld_coefficient_mJ_per_K2_per_mol_of_atoms": 1.93, "density_g_per_cm3": 4.78, "volume_Å3_per_atom": 49.91, "magnetic_order": "none", "formation_energy_with_spin_orbit_eV_per_atom": -0.697, "band_gap_with_spin_orbit_eV": 0.0, "states_at_fermi_level_with_spin_orbit_per_eV_per_atom": 0.86, "dimensions_of_bonding": 3, "is_polar": false, "nearest_neighbours_Å": {"Ba–As": 3.24, "Ba–Au": 3.32}, "neighbours": {"Ba1": "1 As at 3.25 Å and 2 Au at 3.32 Å", "Ba2": "1 As at 3.24 Å and 2 Au at 3.32 and 3.33 Å", "Au": "6 Ba (4 at 3.32 and 2 at 3.33 Å) [octahedron, angles 85 to 96°]", "As": "6 Ba (4 at 3.24 and 2 at 3.25 Å) [AsBa₆ octahedron, angles 87 to 93°]"}, "lowest_mixture_of_other_formulas": [{"formula": "Ba2Au", "space_group": "Fd-3m", "share_of_atoms": 0.513, "formation_energy_eV_per_atom": -0.562, "structure_is_from": "Alexandria"}, {"formula": "Ba20As13", "space_group": "Fdd2", "share_of_atoms": 0.282, "formation_energy_eV_per_atom": -1.331, "structure_is_from": "the Materials Project"}, {"formula": "Ba3Au", "space_group": "P6_322", "share_of_atoms": 0.205, "formation_energy_eV_per_atom": -0.436, "structure_is_from": "our own calculations"}], "energy_above_that_mixture_meV_per_atom": 55}, "structure": {"cell": {"a": 7.777, "b": 8.265, "c": 13.979}, "sites": [["Ba", "4g", 0.2253, 0.1682, 0], ["Ba", "8h", 0.2356, 0.6662, 0.1642], ["Au", "4e", 0, 0, 0.176], ["As", "2c", 0, 0.5, 0]], "relaxed_in": "r²SCAN", "before_relaxation": {"source": "a calculated one from the Alexandria database", "space_group": "Pnnm", "cell": {"a": 7.747, "b": 8.322, "c": 14.092}, "sites": [["Ba", "4g", 0.2286, 0.1683, 0], ["Ba", "8h", 0.2379, 0.6668, 0.1636], ["Au", "4e", 0, 0, 0.175], ["As", "2c", 0, 0.5, 0]]}}, "notes_on_the_results": {"notes": ["No moments survive from a start with parallel spins."]}, "run_times": {"relaxation_and_ground_state": ["The learned potential PET-MAD, first guess at the structure, which DFT may not use (18 atoms): 15 s on 4 vCPUs (AMD EPYC).", "r²SCAN single point, 2 runs (18 atoms): 27 s (36 k-points, light settings) and 99 s (18 k-points, spin-polarised) on 4 vCPUs (Intel Xeon).", "r²SCAN single point (18 atoms, 36 k-points, spin-polarised, light settings): 41 s on 16 vCPUs (Intel Xeon).", "r²SCAN relaxation, 2 runs (18 atoms): 42 s (108 k-points, 2 steps) and 60 s (48 k-points, 6 steps) on 16 vCPUs (Intel Xeon).", "r²SCAN single point with band energies (18 atoms, 75 k-points, bands at 86 k-points): 45 s on 16 vCPUs (Intel Xeon).", "r²SCAN single point with density of states (18 atoms, 24 k-points, 192-point k-mesh for the density of states): 28 s on 16 vCPUs (Intel Xeon).", "r²SCAN+SOC single point with density of states (18 atoms, 24 k-points, 192-point k-mesh for the density of states): 2.5 min on 16 vCPUs (Intel Xeon).", "Together these used 1.8 vCPU-hours."]}}